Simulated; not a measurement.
{"formula": "KPdIrO6", "space_group": "P312", "property": "band gap", "method": {"name": "HSE06, without phonons or spin–orbit coupling", "program": "dft", "known_error": "In our one test on a magnet of a 4d or 5d metal HSE06's gap was about 2 eV wider than the measured one, and in 44 magnetic insulators of 3d metals it missed by 0.7 eV on average."}, "notes": ["The least direct gap is taken within one spin.", "HSE06 with spin–orbit coupling isn't set up here for magnets.", "Spin–orbit coupling, which is left out, may change this gap.", "An atomic sphere holds only a third to three quarters of a 4d or 5d ion's spin.", "The remaining notes are on the crystal's structure and ground state.", "Without a U, r²SCAN can turn an insulating oxide or halide with moments into a metal.", "The magnetic orders were compared without spin–orbit coupling, which is strong on Ir, and can change which is lowest.", "r²SCAN can give a metal moments that are too large, or that the real one lacks, and can choose the wrong order."], "caution": "Some of these results are doubtful; see the notes after them.", "values": {"band_gap_eV": 0.71, "gap_type": "indirect", "valence_top_at": "M", "conduction_bottom_at": "Γ", "least_direct_gap_eV": 0.77, "least_direct_gap_at": "M", "band_gap_with_spin_orbit_eV": null, "sizes_of_the_largest_moments_within_atomic_spheres_μB": {"Ir": 0.69, "O": 0.26}}, "structure": {"cell": {"a": 5.201, "c": 5.898}, "sites": [["K", "1a", 0, 0, 0], ["Pd", "1d", "1/3", "2/3", 0.5], ["Ir", "1f", "2/3", "1/3", 0.5], ["O", "6l", 0.385, 0.0109, 0.6795]], "relaxed_in": "r²SCAN", "starting_structure": "a calculated one from the Alexandria database"}, "ground_state": {"method": "r²SCAN", "program": "dft", "energy_above_hull_meV_per_atom": 95, "band_gap_eV": 0.0, "band_gap_with_spin_orbit_eV": 0.0, "magnetic_order": "ferromagnetic", "kind_of_order_is_decided_in_this_method": false}, "notes_on_the_results": {"notes": ["Both edges belong to the majority spin.", "HSE06 can hold up moments and open a false gap in a compound of a 4d or 5d metal that is really a metal, as many ruthenates and molybdates are.", "The structure was relaxed as a metal's, since r²SCAN leaves it no gap.", "The remaining notes are on the crystal's structure and ground state.", "The magnetic order is undecided, since the lowest states are too close to rank with confidence.", "A distortion to a lower symmetry strains the crystal by up to 0.5% and shifts atoms by up to 0.02 Å, which is averaged out in the structure that is given."]}, "run_times": {"this_property": ["HSE06 single point with band energies, 3 runs (9 atoms, 108 k-points, spin-polarised): from 84 s (bands at 5 k-points) to 2.4 min (bands at 14 k-points) on 16 vCPUs (Intel Xeon), summing to 6.2 min.", "PBEsol+U single point, 6 runs (9 atoms, 3×3×3 k-mesh, spin-polarised): 6 to 11 s each on 4 vCPUs (Intel Xeon), summing to 47 s.", "PBEsol+U search for the lowest filling of the orbitals (9 atoms, 3×3×3 k-mesh, spin-polarised, light settings): 26 s on 4 vCPUs (Intel Xeon).", "Together these used 1.7 vCPU-hours."]}}